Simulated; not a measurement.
{"series": "Knocking atoms off bare Cu(111), then modified (added O: 9 in the cell, or 13.7 per nm²), along the normal", "what_changes": "the kicked atoms", "about": "These values are gathered from the members' own records, and the series may have further members that aren't given here. A pair of members is compared in the methods that have both. The methods disagree on it if two put it in opposite orders, each by more than any stated margin, and it's otherwise too close to tell if one is within that margin. Signs are counted likewise. A percentage is null where the mean size is within the margin. Agreement between methods doesn't show that they're right.", "quantities": [{"quantity": "the least kick that takes it off, in eV", "methods_and_checks": ["Molecular dynamics in r²SCAN in VASP, on few k-points, with each threshold found to within 3%. Where surfaces are compared, each has one site, chosen for its few bonds to the host, and beside a foreign atom if any is. It needn't be the easiest site. A group's atoms all get the same velocity, and the threshold for a recoil of just one of them could be quite different. A sample was searched again in other functionals. Three thresholds in r²SCAN were checked against electron-beam damage. A threshold's largest part is the energy to free an atom, which was checked by 24 elements' cohesive energies, without zero-point or spin–orbit terms. In r²SCAN those are a mean of 0.36 eV (6%) off, and the differences between elements 0.51 eV (25%), of which 94% have the right sign. The three thresholds meet the marks that were set beforehand, but those differences miss theirs, of 20%, so a comparison between elemental solids is rough."], "members": [{"member": "Cu from atom 57, with 6 bonds to Cu and O", "note": "It probably has to squeeze past another atom. Its own record lists doubts.", "r²SCAN": 7.77}, {"member": "CuO from atom 57, with 7 bonds to Cu and O", "note": "Cu leaves. Its own record lists doubts.", "r²SCAN": 11.0}, {"member": "O from atom 67, with 3 bonds to Cu", "note": "Its own record lists doubts.", "r²SCAN": 6.8}]}, {"quantity": "the frozen removal energy, in eV", "methods_and_checks": ["In VASP, on few k-points. The energy to take the kicked atoms far away with every atom frozen, theirs and the slab's, as single points on the r²SCAN structure. The slab and the free atoms are each neutral, and each the lowest that a few starting spins led to. The other methods start from r²SCAN's electronic states, and only rVV10 has long-range dispersion. Nothing relaxes, so it's more than a desorption energy. It can't be measured."], "members": [{"member": "Cu from atom 57, with 6 bonds to Cu and O", "note": "Its own record lists doubts.", "r²SCAN": 4.88, "r²SCAN+rVV10": 5.22, "PBEsol": 5.02, "RPBE": 3.67}, {"member": "CuO from atom 57, with 7 bonds to Cu and O", "note": "Its own record lists doubts.", "r²SCAN": 7.44, "r²SCAN+rVV10": 7.78, "PBEsol": 7.64, "RPBE": 5.9}, {"member": "O from atom 67, with 3 bonds to Cu", "note": "Its own record lists doubts.", "r²SCAN": 6.58, "r²SCAN+rVV10": 6.65, "PBEsol": 7.1, "RPBE": 5.91}], "agreement": {"margin": 0.1, "all methods": {"on_each_member's_sign": {"agree": 3, "disagree": 0}, "on_each_pair's_order": {"agree": 2, "disagree": 0, "too_close_to_tell": 1}}, "r²SCAN+rVV10 against r²SCAN": {"on_each_member's_sign": {"agree": 3, "disagree": 0}, "on_each_pair's_order": {"agree": 3, "disagree": 0}, "mean_difference": 0.25, "mean_absolute_difference_as_percent_of_the_mean_size": 4.0, "mean_absolute_difference_in_changes_between_members_as_percent_of_their_mean_size": 10.5}, "PBEsol against r²SCAN": {"on_each_member's_sign": {"agree": 3, "disagree": 0}, "on_each_pair's_order": {"agree": 3, "disagree": 0}, "mean_difference": 0.287, "mean_absolute_difference_as_percent_of_the_mean_size": 4.6, "mean_absolute_difference_in_changes_between_members_as_percent_of_their_mean_size": 14.8}, "RPBE against r²SCAN": {"on_each_member's_sign": {"agree": 3, "disagree": 0}, "on_each_pair's_order": {"agree": 2, "disagree": 0, "too_close_to_tell": 1}, "mean_difference": -1.14, "mean_absolute_difference_as_percent_of_the_mean_size": 18.1, "mean_absolute_difference_in_changes_between_members_as_percent_of_their_mean_size": 34.0}}}]}